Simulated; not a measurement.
{"formula": "RbNdO2", "space_group": "R-3m", "property": "lattice thermal conductivity", "of": {"temperature_K": 300}, "method": {"name": "the phonons' Boltzmann equation with three-phonon, four-phonon and isotope scattering, and wave-like tunnelling between branches, on forces from r²SCAN", "program": "Our DFT code, phono3py 4.13 and FourPhonon 1.3, with our own scripts for the force constants", "known_error": "In our test of r²SCAN near 300 K on 44 crystals that are bonded in three dimensions, it lay typically 13% above single crystals' measured values and 50% above polycrystals', and one in ten was off by a factor of 2."}, "notes": ["The conductivity is a mean over directions, for the perfect lattice as it is at 0 K, whether or not that survives to this temperature.", "The force constants were fitted to the forces in 108 randomly displaced supercells, with Born charges found by perturbation theory in our DFT code with r²SCAN.", "The strongest bonds set the cubic forces' share, which says little of a loosely held atom.", "The carriers' medians are weighted by the heat that each mode carries, and that of the free path needn't be the product of the other two. These medians follow whichever modes still carry the heat, so more scattering can raise them.", "The carriers' speed along a direction is only its part that way, and the figures that name no direction are of the mean.", "Branches are counted from the lowest at each wavevector.", "The phonons' mesh has 3,969 wavevectors, and a listed mode's share of the heat is that of all its equivalent wavevectors together. The modes nearest Γ also stand for the longer waves that the mesh misses, so their shares, and those of the lowest frequencies, depend on the mesh.", "Tunnelling between branches is in the conductivity, and is left out of the shares of the heat and of the medians.", "The grains' walls are taken to scatter every phonon. The values by axis within one grain have the bulk crystal's tunnelling.", "The 4f levels of Nd, which scatter phonons and hold heat in a real crystal, are left out.", "Wavevectors q are in the reciprocal axes of the conventional cell.", "Our tests of these vibrations against measurement had no crystal with a partly filled 4f shell in the core.", "The remaining notes are on the crystal's structure and ground state.", "Nd is calculated as trivalent, with its 4f electrons held in the core, so their moment and levels are left out. Its PAW file is pslibrary's, regenerated with an added f projector that was set by agreement with VASP.", "The gap in r²SCAN is usually too narrow, but the 4f levels that are left out, above all Pr's and Tb's, can really lie inside a wide gap, and make the real one narrower still."], "values": {"conductivity_W_per_m_K": 5.6, "conductivity_by_axis_W_per_m_K": {"a": 6.9, "b": 6.9, "c": 3.0}, "isotopically_pure_conductivity_W_per_m_K": 5.7, "conductivity_in_100_nm_grains_W_per_m_K": 4.4, "conductivity_by_axis_within_one_100_nm_grain_W_per_m_K": {"a": 5.5, "b": 5.5, "c": 2.2}, "frequency_below_which_heat_is_carried_in_100_nm_grains_cm-1": {"50%": 90, "90%": 180}, "percent_of_heat_by_the_lowest_three_branches_in_100_nm_grains": 47, "lattice_thermal_diffusivity_mm2_per_s": 2.9, "isochoric_heat_capacity_MJ_per_m3_K": 1.96, "heat_carriers": {"median_free_path_nm": 14, "median_speed_km_per_s": 2.5, "median_lifetime_ps": 7.2, "percent_of_heat_capacity_that_carries_half_the_heat": 4.4}, "heat_carriers_along_the_best_direction": {"median_speed_km_per_s": 2.0, "median_lifetime_ps": 6.7, "percent_of_heat_capacity_that_carries_half_the_heat": 2.9}, "heat_carriers_along_the_worst_direction": {"median_speed_km_per_s": 1.5, "median_lifetime_ps": 10, "percent_of_heat_capacity_that_carries_half_the_heat": 0.74}, "frequency_below_which_heat_is_carried_cm-1": {"50%": 82, "90%": 165}, "percent_of_heat_by_frequency_cm-1": {"0 to 50": 28, "50 to 100": 38, "100 to 150": 22, "150 to 200": 6, "200 to 250": 0, "250 to 300": 3, "over 300": 3}, "percent_of_heat_by_branch": {"1": 12, "2": 23, "3": 18, "4": 12, "5": 20, "6": 8, "7 to 12": 7}, "modes_that_carry_the_most_heat": [{"branch": 3, "at": "q = (1/21, 0, 0)", "equivalent_wavevectors": 6, "frequency_cm-1": 27, "speed_km_per_s": 5.2, "lifetime_ps": 51, "percent_of_heat": 3.6}, {"branch": 2, "at": "q = (1/21, 0, 0)", "equivalent_wavevectors": 6, "frequency_cm-1": 16, "speed_km_per_s": 3.1, "lifetime_ps": 91, "percent_of_heat": 2.4}, {"branch": 1, "at": "q = (1/21, 0, 1/3)", "equivalent_wavevectors": 6, "frequency_cm-1": 20, "speed_km_per_s": 2.7, "lifetime_ps": 86, "percent_of_heat": 1.6}, {"branch": 2, "at": "q = (1/21, 0, 1/3)", "equivalent_wavevectors": 6, "frequency_cm-1": 23, "speed_km_per_s": 3.0, "lifetime_ps": 50, "percent_of_heat": 1.1}, {"branch": 2, "at": "q = (0, 1/21, 1/3)", "equivalent_wavevectors": 6, "frequency_cm-1": 23, "speed_km_per_s": 3.0, "lifetime_ps": 46, "percent_of_heat": 1.1}, {"branch": 3, "at": "q = (0, 1/21, 1/3)", "equivalent_wavevectors": 6, "frequency_cm-1": 33, "speed_km_per_s": 4.3, "lifetime_ps": 20, "percent_of_heat": 1.0}, {"branch": 1, "at": "q = (1/21, 0, 0)", "equivalent_wavevectors": 6, "frequency_cm-1": 11, "speed_km_per_s": 2.2, "lifetime_ps": 71, "percent_of_heat": 0.9}, {"branch": 3, "at": "q = (1/21, 1/21, 1/3)", "equivalent_wavevectors": 12, "frequency_cm-1": 48, "speed_km_per_s": 4.2, "lifetime_ps": 12, "percent_of_heat": 0.8}], "heat_capacity_weighted_anharmonic_linewidth_percent_of_frequency": 2.5, "cubic_forces_at_classical_thermal_displacements_percent_of_harmonic": 20, "four_phonon_percent_of_heat_carrying_phonons_scattering": 14, "tunnelling_percent_of_conductivity": 3}, "structure": {"cell": {"a": 3.647, "c": 19.679}, "sites": [["Rb", "3a", 0, 0, 0], ["Nd", "3b", 0, 0, 0.5], ["O", "6c", 0, 0, 0.2275]], "relaxed_in": "r²SCAN", "starting_structure": "a measured one from the Crystallography Open Database"}, "ground_state": {"method": "r²SCAN", "program": "our DFT code", "energy_above_hull_meV_per_atom": 0, "magnetic_order_without_4f_moments": "none"}, "notes_on_the_results": {"notes": ["The conductivity would be 20% higher without four-phonon scattering, and 4% lower in the relaxation-time approximation.", "Our own correction for the longest sound waves, which phono3py's mesh samples poorly, gives 6% of the conductivity.", "Tunnelling isn't calculated again for the mean values without four-phonon scattering, with one isotope of each element and in grains, but is held at 0.16 W/(m K).", "By the fitted force constants, the lowest optical mode at Γ is 66 cm⁻¹, moving the atoms mostly perpendicular to c, with 67% of its kinetic energy on Rb and 31% on Nd; and the lowest mode of the waves that double the cell, at q = (0, 0, 3/2), is 42 cm⁻¹, moving the atoms mostly perpendicular to c, with 87% of its kinetic energy on Nd and 13% on O.", "A separate calculation of its harmonic spectrum, by frozen waves, found no imaginary mode at its own wavevectors."]}, "run_times": {"this_property": ["Drawing of randomly displaced supercells: 1 s on 4 vCPUs (AMD EPYC).", "Our DFT code, r²SCAN single point, 110 runs: from 7 s (16 atoms, 2×2×2 k-mesh) to 29 s (32 atoms, 2×2×2 k-mesh) on 4 vCPUs (AMD EPYC), summing to 27 min.", "Our DFT code, r²SCAN single point, 2 runs (32 atoms, 18 k-points): 15 s each on 16 vCPUs (AMD EPYC).", "Our DFT code, r²SCAN DFPT permittivity and Born charges with their ground state (4 atoms, 196 k-points, 256-point k-mesh for the field's response in a reduced basis, 672-point k-mesh for the sum of the electric susceptibility): 1.9 min on 4 vCPUs (AMD EPYC).", "phono3py and FourPhonon, phonon Boltzmann transport with three-phonon scattering and randomly sampled four-phonon processes, after a fit of force constants to given forces (4 atoms, 3,969 three-phonon q-points): 3.2 min on 16 vCPUs (Intel Xeon).", "Together these used 2.9 vCPU-hours."]}}